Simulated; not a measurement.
{"formula": "Ba2PdCuSb2", "space_group": "P-6m2", "property": "plasma frequency and Fermi velocity", "method": {"name": "r²SCAN+rVV10", "program": "The DFT code and BoltzTraP2 26.3.1", "known_error": "In our tests on 28 metals, its plasma frequencies missed the measured ones by 13% in the median and were mostly too high, most of all in the magnets Fe and FeSn, at 1.7 and 2.6 times the measured."}, "notes": ["BoltzTraP2 interpolated the bands from 264 irreducible k-points. The sums over the Fermi surface are at 300 K, without spin–orbit coupling. The plasma frequency is Drude's, unscreened. All electrons are taken to have one mean free path λ, which isn't calculated. Correlations that make electrons heavier are left out."], "caution": "Some of these results are doubtful; see the notes after them.", "structure": {"cell": {"a": 4.568, "c": 9.72}, "sites": [["Ba", "2g", 0, 0, 0.2462], ["Pd", "1c", "1/3", "2/3", 0], ["Cu", "1f", "2/3", "1/3", 0.5], ["Sb", "1d", "1/3", "2/3", 0.5], ["Sb", "1e", "2/3", "1/3", 0]], "relaxed_in": "r²SCAN+rVV10", "starting_structure": "a calculated one from the Open Quantum Materials Database"}, "values": {"plasma_frequency_eV": 3.12, "rms_fermi_velocity_1e5_m_per_s": 6.72, "resistivity_times_mean_free_path_1e-16_ohm_m2": 35.6, "lowest_plasma_frequency_eV": 0.19, "highest_plasma_frequency_eV": 3.82, "resistivity_times_mean_free_path_along_best_axis_1e-16_ohm_m2": 23.8, "resistivity_times_mean_free_path_along_worst_axis_1e-16_ohm_m2": null}, "ground_state": {"method": "r²SCAN+rVV10", "program": "dft", "energy_above_hull_meV_per_atom": 0, "magnetic_order": "none"}, "notes_on_the_results": {"notes": ["The plasma frequency is 3.82 eV in the ab plane and 0.19 along c, with a root mean square of 3.12. On their own k-mesh, these sums have 0.24 states per eV and atom at the Fermi level.", "The resistivity times λ is 23.8 × 10⁻¹⁶ Ω m² in the ab plane and 8100 along c, with a harmonic mean of 35.6. A product of over 999 isn't given as a value, since it is only rough, and the k-mesh's noise can make it far too low.", "A plasma frequency under 0.2 eV may be mostly the k-mesh's noise."]}, "run_times": {"this_property": ["r²SCAN+rVV10 single point with band energies, 2 runs (6 atoms, 324 k-points): 21 s (bands at 42 k-points) and 30 s (bands at 108 k-points) on 4 vCPUs (AMD EPYC).", "r²SCAN+rVV10 single point with band energies, 3 runs (6 atoms, 324 k-points): from 11 s (bands at 264 k-points) to 17 s (bands at 320 k-points) on 16 vCPUs (AMD EPYC), summing to 42 s.", "BoltzTraP2, band interpolation and Boltzmann transport, 3 runs (6 atoms, 4 bands): from 4 s (42 irreducible k-points) to 4 s (264 irreducible k-points) on 4 vCPUs (AMD EPYC), summing to 12 s.", "Together these used 15 vCPU-minutes."]}}